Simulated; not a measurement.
{"property": "capture of carriers at a defect's level", "host": "wurtzite AlN", "formula": "AlN", "space_group": "P6_3mc", "defect": "C on a site of N next to Sc on a site of Al", "symbol": "C_N–Sc_Al", "level": "(0/-1)", "series": ["Capture at the levels of C_N–Sc_Al in wurtzite AlN", "Capture at the (0/-1) level of C_N in wurtzite AlN, alone and with a neighbouring defect", "Capture at the (0/-1) level of Sc_Al in wurtzite AlN, alone and with a neighbouring defect"], "method": "Every value is calculated by DFT, and not measured, in our plane-wave PAW DFT code. Each is under its method's name: the screened hybrid HSE06; DD-r²SCAN, which is r²SCAN with a share of 1/ε∞ = 0.236 of unscreened exact exchange; the middle-range hybrid HISS; or plain r²SCAN, whose gap is too narrow. The cell has 160 sites, on r²SCAN's lattice, with one mean-value k-point and smooth cutoffs centred on 480 eV (HSE06 and HISS) and 510 eV (DD-r²SCAN and r²SCAN). Each charge's start came from a search of many sites, shapes and spins in r²SCAN and HSE06, on an earlier build. HSE06 relaxed those starts. To find two states that a downhill path joins, one charge's structure is then given the other charge and relaxed. Each method relaxed both states at those spins, and followed each along the line through the minima, with closed shells kept unpolarised. Lower electronic states were searched for at both minima's structures, and not at the other points. The points take a looser SCF tolerance than the default, which moved a test's energy by under 0.2 meV. Where the carrier leaves its orbital on the defect, the difference of the two curves is extended as a straight line. Levels have Kumagai and Oba's correction (Phys. Rev. B 89, 195205), and count from that method's own band edges. The ions beyond the cell are added, as a second vibration that a point charge displaces, to the relaxation energies, Huang–Rhys factors, light, barriers and cross-sections. Cross-sections follow Alkauskas, Yan and Van de Walle (Phys. Rev. B 90, 075202), on each method's anharmonic curves. All take HSE06's electron–phonon coupling with the bands within 26 meV of the edge, uncorrected for the cell's charge, and a point charge's Sommerfeld factor at HSE06's harmonic mean mass. That analysis is by our own code. There is no spin–orbit coupling, dispersion term, vibrational entropy or narrowing of the gap by vibrations.", "lab_check": {"result": "This kind missed most of the marks that were set before it was compared with measurements. Only its levels passed. The figures are HSE06's, mostly for Si, Ge and GaN, and no gate oxide or silicon nitride was checked.", "levels": "Passed in HSE06 and DD-r²SCAN, and missed in the other two. 55 of 57 were found, and missed by 0.13 eV on average (10% of the gap), and by up to 0.67. DD-r²SCAN's missed by 0.13, HISS's by 0.18 and r²SCAN's by 0.28. Differences within a host missed by 0.14 eV, which is 90% of their mean size, though those over 0.2 eV had the right sign in 93% of pairs. The only three in oxides (Ga₂O₃ and ZnO) were all about 0.4 eV too shallow (34 to 71% of their depth). HSE06's gaps of GaN and AlN are 8% too narrow, and the other hybrids' 5 to 16% too wide. Oxides' gaps may be further off.", "relaxation_energies": "Missed. 20 were too large by 0.17 eV on average (53% of the measured mean), as an offset and not a factor, and the other hybrids' were larger still. In GaN about 0.07 eV of that comes from how the measured ones are defined. Changes within a host were good to 28%, and those over 0.1 eV had the right sign in 96% of pairs. Ten phonon energies were 37% too low, largely as they leave out the ions beyond the cell.", "light": "Missed. All 16 energies were too low, by 0.45 eV on average (17%; DD-r²SCAN's missed by 12% and HISS's by 11%) and by up to 1.3 in ZnO, though changes over 0.2 eV within a host all had the right sign. Ten widths in GaN were within 11% on average, but their order was unreliable.", "cross_sections": "Missed badly. 30 of 44 got a value. The 16 that release under three times their relaxation energy were off by a median factor of 10, and by up to 10⁵. The other 14 were off by a median factor of about 6,000, and by up to 10¹⁰ or more, nearly all too low, as were all 7 at attractive centres.", "barriers": "Missed. The cross-sections' own had a value for only 11, which missed by 0.02 eV on average, or as much as their size. Of the 16 classical barriers on the curves, 8 were under 0.1 eV, and the rest were 0.12 to 2.3 eV. So a high barrier or a small cross-section here doesn't show that the real capture is slow."}, "known_error": "A random sample, of 69 levels of 25 defects, was repeated in HSE06 in a cell about twice as large, at one k-point. In gaps over 2 eV the levels moved by 0.3% of the gap on average, the relaxation energies by 1.5% of their mean and the barriers by 5% of theirs. In narrower gaps those were 1.3%, 7% and 27%, the last mostly in a few cases. Cross-sections typically moved under twofold, but at worst by over 10⁵ (in Ge). By the later, fuller set of those repeats, about one in nine distances between the minima, and one in seven Huang–Rhys factors, moved by 10% or more. Searching 26 crossings in all coordinates changed their barriers by about 20% of their mean, and lowered 5 by over 0.1 eV. In a small cell, VASP's HSE06 repeated 172 sums of the two relaxation energies to 0.3% of their mean in the wider gaps, and to 0.5% in the narrower. In one more it ended in another electronic state, and was 55% higher. A barrier that rests on an extended curve is rough. Searching 61 defects again, with three times the random moves, found a lower state at 7 of their 183 stable charges (4%).", "definitions": "Q is the mass-weighted distance along the straight line from the higher charge's minimum (x = 0) to the lower's (x = 1). A charge's relaxation energy is its energy at the other's structure above its own minimum. Its phonon energy is from the cell's curvature along Q about that minimum, and its Huang–Rhys factor counts the phonons in its relaxation. A barrier on the curves is the least classical energy at which the two states meet, with the carrier at its band's edge. Tunnelling or a crossing off the line can make a real activation energy far lower, and a repulsive centre's field adds to it. Marcus's is (released − λ)²/4λ, for the mean relaxation energy λ, where the two are within twofold. A capture is inverted if it releases more than the final charge's relaxation energy. Light's energies are vertical ones, between the level and that band's edge. They're given where they lie in the gap and both charges keep the carrier on the defect, and don't show that it glows. A width is at half height, for a Gaussian. It takes one vibration along the line for all those in the cell, and so is narrower than they would give wherever soft and stiff ones both take part. A cross-section is for direct capture by many phonons alone, into one final structure, and is the coefficient over √(3kT/m), with the density-of-states mass. It leaves out capture through excited or hydrogen-like states, other vibrations, Auger capture and light, so a real one can be far larger. The carrier is taken to be in its band, though many oxides trap holes by themselves. A host's atom between the sites, with an empty site beside it, has sometimes just swung aside by about 1 Å, with its bonds whole. A small v is a vacancy.", "notes_with_values_in_HSE06_unless_they_name_another_method": ["Some of these results are doubtful; see the notes after them."], "band_gap_eV": {"HSE06": 5.59, "DD-r²SCAN": 6.65, "HISS": 6.62, "r²SCAN": 4.91}, "level_above_valence_band_eV": {"HSE06": 2.16, "DD-r²SCAN": 2.75, "HISS": 2.7, "r²SCAN": 1.69}, "distance_between_the_minima_u½Å": {"HSE06": 1.13, "DD-r²SCAN": 1.1, "HISS": 1.08, "r²SCAN": 1.12}, "longest_move_of_an_atom_Å": {"HSE06": 0.11, "DD-r²SCAN": 0.1, "HISS": 0.09, "r²SCAN": 0.11}, "part_of_each_relaxation_energy_from_ions_beyond_the_cell_eV": 0.2, "states": [{"charge": 0, "net_spin_μB": 1, "structure_in_HSE06": "One Sc lies on a 4-fold site of Al, with 3 N at 2.04 Å and 1 C at 2.11 Å. One C lies on a 4-fold site of N, with 3 Al at 1.94 to 1.95 Å and 1 Sc at 2.11 Å. Those two atoms are 2.11 Å apart.", "relaxation_energy_eV": {"HSE06": 0.72, "DD-r²SCAN": 0.75, "HISS": 0.77, "r²SCAN": 0.69}, "phonon_energy_meV": {"HSE06": 59, "DD-r²SCAN": 62, "HISS": 64, "r²SCAN": 57}, "Huang_Rhys_factor": {"HSE06": 11.0, "DD-r²SCAN": 11.0, "HISS": 11.0, "r²SCAN": 10.0}}, {"charge": -1, "net_spin_μB": 0, "structure_in_HSE06": "One Sc lies on a 4-fold site of Al, with 1 C at 2.06 Å and 3 N at 2.06 Å. One C lies on a 4-fold site of N, with 3 Al at 1.89 Å and 1 Sc at 2.06 Å. Those two atoms are 2.06 Å apart.", "relaxation_energy_eV": {"HSE06": 0.73, "DD-r²SCAN": 0.75, "HISS": 0.77, "r²SCAN": 0.71}, "phonon_energy_meV": {"HSE06": 60, "DD-r²SCAN": 63, "HISS": 65, "r²SCAN": 58}, "Huang_Rhys_factor": {"HSE06": 11.0, "DD-r²SCAN": 11.0, "HISS": 11.0, "r²SCAN": 10.0}}], "electron_capture": {"reaction": "C_N–Sc_Al(0) + e⁻ → C_N–Sc_Al(-1)", "centre": "neutral", "energy_released_eV": {"HSE06": 3.43, "DD-r²SCAN": 3.9, "HISS": 3.92, "r²SCAN": 3.22}, "barrier_on_the_curves_eV": {"HSE06": "over 2.5", "DD-r²SCAN": "over 2.5", "HISS": "over 2.5"}, "Marcus's_barrier_eV": {"HSE06": "over 2.5", "DD-r²SCAN": "over 2.5", "HISS": "over 2.5", "r²SCAN": 2.26}, "emitted_light_eV": {"HSE06": 2.7, "DD-r²SCAN": 3.14, "HISS": 3.15, "r²SCAN": 2.51}, "its_width_at_0_K_eV": {"HSE06": 0.55, "DD-r²SCAN": 0.56, "HISS": 0.57, "r²SCAN": 0.54}, "absorbed_light_that_frees_the_carrier_eV": {"HSE06": 4.15, "DD-r²SCAN": 4.65, "HISS": 4.69, "r²SCAN": 3.91}, "doubts_on_the_cross_section": "In HSE06 the capture releases over three times its relaxation energy, where one vibration gives far too little, and other routes usually take over.", "direct_multiphonon_cross_section_at_300_K_cm²": {"HSE06": "under 1e-24", "DD-r²SCAN": "under 1e-24", "HISS": "under 1e-24", "r²SCAN": "under 1e-24"}, "in_HSE06": {"coupling_eV_per_u½Å": 0.0074, "coupling_taken_at": "C_N–Sc_Al(-1)", "Sommerfeld_factor_at_300_K": 1.0}}, "hole_capture": {"reaction": "C_N–Sc_Al(-1) + h⁺ → C_N–Sc_Al(0)", "centre": "attractive", "energy_released_eV": {"HSE06": 2.16, "DD-r²SCAN": 2.75, "HISS": 2.7, "r²SCAN": 1.69}, "barrier_rests_on_an_extended_curve_in": "r²SCAN", "Marcus's_barrier_eV": {"HSE06": 0.71, "DD-r²SCAN": 1.33, "HISS": 1.2, "r²SCAN": 0.35}, "emitted_light_eV": {"HSE06": 1.44, "DD-r²SCAN": 2.0, "HISS": 1.93, "r²SCAN": 0.99}, "its_width_at_0_K_eV": {"HSE06": 0.54, "DD-r²SCAN": 0.56, "HISS": 0.57, "r²SCAN": 0.53}, "absorbed_light_that_frees_the_carrier_eV": {"HSE06": 2.89, "DD-r²SCAN": 3.5, "HISS": 3.47, "r²SCAN": 2.39}, "doubts_on_the_cross_section": "In HSE06 the capture releases over three times its relaxation energy, where one vibration gives far too little, and other routes usually take over. An attractive centre often captures much faster through its hydrogen-like states.", "direct_multiphonon_cross_section_at_300_K_cm²": {"HSE06": 1e-18, "DD-r²SCAN": 5.6e-22, "HISS": 3e-21, "r²SCAN": 1.7e-16}, "its_range_among_the_hybrids_in_decades": 3.3, "in_HSE06": {"coupling_eV_per_u½Å": 0.034, "coupling_taken_at": "C_N–Sc_Al(0)", "Sommerfeld_factor_at_300_K": 16.0, "coefficient_at_300_K_cm³_per_s": 9.4e-12, "cross_section_cm²": {"150 K": 1e-18, "450 K": 2e-18}, "its_activation_energy_near_300_K_eV": 0.03}}, "agreement_between_methods": {"the_level_lies": {"in the gap's lower half": "HSE06, DD-r²SCAN, HISS and r²SCAN"}, "the_lower_barrier_on_the_curves_is": {"the hole's": "HSE06, DD-r²SCAN, HISS and r²SCAN"}, "the_electron's_capture_is": {"inverted": "HSE06, DD-r²SCAN, HISS and r²SCAN"}, "the_hole's_capture_is": {"inverted": "HSE06, DD-r²SCAN, HISS and r²SCAN"}, "range_of_λ_among_the_hybrids_as_percent_of_its_mean": 6}, "atoms_in_HSE06": {"orbital_that_takes_the_carrier": "By Löwdin's projections at x = 0.5 and one k-point, which can make like atoms differ, it has 59% on C1 (mostly p) and 16% on Sc1 (mostly d), and 2% on the half of the atoms that is furthest from the defect.", "bonds_and_near_distances_that_change_most_Å_from_0_to_-1": ["Al3–C1 1.946 → 1.890", "Al1–C1 1.945 → 1.888", "Al2–C1 1.945 → 1.888", "N5–Sc1 3.010 → 2.960", "Al4–N6 1.915 → 1.964", "Sc1–C1 2.113 → 2.064"], "columns": "atom | place at x = 0, in Å from the defect's middle | move to x = 1, in Å | moments at x = 0 and 1, in μB | Bader charges likewise", "nearest_atoms": ["Sc1 | 0.00 0.00 -1.06 | 0.00 0.00 -0.06 | 0.16 0.00 | 1.89 1.86", "C1 | 0.00 0.00 1.06 | 0.00 0.00 -0.11 | 0.54 0.00 | -2.29 -2.84", "Al1 | 1.65 -0.95 1.46 | -0.07 0.04 0.00 | 0.04 0.00 | 2.46 2.45", "Al2 | -1.65 -0.95 1.46 | 0.07 0.04 0.00 | 0.04 0.00 | 2.46 2.45", "Al3 | 0.00 1.90 1.46 | 0.00 -0.08 0.00 | 0.04 0.00 | 2.46 2.45", "N1 | 1.68 -0.97 -1.67 | 0.03 -0.02 -0.03 | 0.00 0.00 | -2.34 -2.36", "N2 | -1.68 -0.97 -1.67 | -0.03 -0.02 -0.03 | 0.00 0.00 | -2.34 -2.36", "N3 | 0.00 1.95 -1.67 | 0.00 0.03 -0.02 | 0.00 0.00 | -2.34 -2.36", "Al4 | 0.00 0.00 3.90 | 0.00 0.00 -0.07 | 0.02 0.00 | 2.48 2.48", "N4 | 0.00 1.82 3.36 | 0.00 0.02 0.02 | 0.04 0.00 | -2.46 -2.49", "N5 | 0.00 0.00 -4.07 | 0.00 0.00 -0.01 | 0.00 0.00 | -2.48 -2.48", "N6 | 0.00 0.00 5.81 | 0.00 0.00 -0.02 | 0.00 0.00 | -2.48 -2.48"]}, "curves_in_HSE06": {"columns": "x | Q in u½Å | the cell's energy in eV above its own minimum, of C_N–Sc_Al(0) | of C_N–Sc_Al(-1). Brackets mark a point that the curve leaves out, as one charge's electrons are changing their state there or before it, and a dash one that wasn't obtained.", "points": ["-2.26 | -2.55 | 2.594 | 5.360", "-1.65 | -1.86 | 1.396 | 3.600", "-1.08 | -1.21 | 0.598 | 2.238", "-0.52 | -0.58 | 0.139 | 1.210", "0.00 | 0.00 | 0.000 | 0.529", "0.25 | 0.28 | 0.033 | 0.299", "0.50 | 0.56 | 0.130 | 0.133", "0.75 | 0.84 | 0.293 | 0.033", "1.00 | 1.13 | 0.521 | 0.000", "1.51 | 1.70 | 1.186 | 0.141", "2.05 | 2.31 | 2.171 | 0.601", "2.61 | 2.93 | (3.366) | 1.400", "3.19 | 3.59 | – | 2.599"]}, "host_crystal": {"primitive_cell_Å": ["3.1071 0.0000 0.0000", "-1.5536 2.6908 0.0000", "0.0000 0.0000 4.9789"], "supercell_matrix": [[-4, 0, 0], [1, -2, 2], [2, 5, 0]], "nearest_image_Å": 12.4, "means_over_directions_in_r²SCAN": {"optical_permittivity": 4.24, "static_permittivity": 8.23, "mean_longitudinal_optical_phonon_meV": 113}, "masses_of_one_band_and_valley_in_HSE06": {"electron": {"density_of_states": 0.3, "harmonic_mean": 0.3}, "hole": {"density_of_states": 1.6, "harmonic_mean": 0.64}}}, "notes_on_the_results": {"notes_with_values_in_HSE06_unless_they_name_another_method": ["In the search for starts this pair at -1 lay above its separated parts at every Fermi level, so there it isn't bound, and would last only while they can't move."]}, "run_times": ["HSE06 relaxation and search for lower electronic states in our DFT code, 3 runs (160 atoms): 18 to 34 s each on one H100.", "HSE06 in our DFT code: both charges' relaxations, the points of both curves, and the searches for lower electronic states (160 atoms): 122 s on one H100.", "HSE06 relaxation of the perfect supercell, and band edges in the primitive cell, in our DFT code (160 atoms): 16 s on one H200.", "HSE06 electron–phonon couplings with the band edges in our DFT code (160 atoms): 80 s on one H100.", "DD-r²SCAN in our DFT code: both charges' relaxations, the points of both curves, and the searches for lower electronic states (160 atoms): 143 s on one H100.", "DD-r²SCAN relaxation of the perfect supercell, and band edges in the primitive cell, in our DFT code (160 atoms): 17 s on one H200.", "HISS in our DFT code: both charges' relaxations, the points of both curves, and the searches for lower electronic states (160 atoms): 165 s on one H100.", "HISS relaxation of the perfect supercell, and band edges in the primitive cell, in our DFT code (160 atoms): 34 s on one H200.", "r²SCAN in our DFT code: both charges' relaxations, the points of both curves, and the searches for lower electronic states (160 atoms): 409 s on 32 vCPUs (Intel Xeon 6975P-C).", "r²SCAN relaxation of the perfect supercell, and band edges in the primitive cell, in our DFT code (160 atoms): 12 s on one H200."]}